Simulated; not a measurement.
{"formula": "CaZrRh", "space_group": "P4/nmm", "property": "relaxed structure and formation energy", "method": {"name": "r²SCAN", "program": "dft", "known_error": "On alloys and other crystals with few anions or none in our tests, it missed measured formation enthalpies by 0.05 eV per atom and volumes by 1.5% on average. Its competing phases and elements may have used any of our builds. Put on one zero, their energies agreed within 0.13 meV per atom in nine of ten, but about one magnetic run in fifty ended in another state."}, "notes": ["A learned potential took the relaxation's first steps, and DFT finished it. No distortion of lower symmetry was looked for, except any that an order of spins or orbitals brings, so the crystal may be unstable against one.", "The hull is built from a list of measured and predicted phases of these elements, in the same method. Most of those were relaxed by a learned potential and then loosely by DFT, which in a few left the potential's cell as it was.", "In our tests the cohesive energies of 22 transition metals missed by 0.4 eV per atom on average, and a compound carries its elements' errors in proportion.", "The states at the Fermi level are averaged over about 0.1 eV.", "The formation energy is relative to fcc Ca, ω-Zr (lower in r²SCAN than its usual form) and fcc Rh.", "Our list of phases has no other structure of this formula, so none was compared."], "structure": {"origin_choice": 2, "cell": {"a": 4.591, "c": 7.048}, "sites": [["Ca", "2c", 0.25, 0.25, 0.3705], ["Zr", "2a", 0.75, 0.25, 0], ["Rh", "2c", 0.25, 0.25, 0.8117]], "relaxed_in": "r²SCAN", "before_relaxation": {"source": "a calculated one from the Alexandria database", "space_group": "P4/nmm", "origin_choice": 2, "cell": {"a": 4.607, "c": 7.08}, "sites": [["Ca", "2c", 0.25, 0.25, 0.3692], ["Zr", "2a", 0.75, 0.25, 0], ["Rh", "2c", 0.25, 0.25, 0.8076]]}}, "values": {"formation_energy_eV_per_atom": -0.513, "energy_above_hull_meV_per_atom": 67, "cohesive_energy_eV_per_atom": 4.92, "band_gap_eV": 0.0, "states_at_fermi_level_per_eV_per_atom": 1.09, "unenhanced_sommerfeld_coefficient_mJ_per_K2_per_mol_of_atoms": 2.56, "density_g_per_cm3": 5.24, "volume_Å3_per_atom": 24.76, "magnetic_order": "none", "dimensions_of_bonding": 3, "is_polar": false, "nearest_neighbours_Å": {"Zr–Rh": 2.65, "Ca–Rh": 3.11}, "neighbours": {"Ca": "5 Rh (1 at 3.11 and 4 at 3.49 Å), 4 Zr at 3.48 Å and 4 Ca at 3.72 Å", "Zr": "4 Rh at 2.65 Å, 4 Zr at 3.25 Å and 4 Ca at 3.48 Å [distorted cuboctahedron]", "Rh": "4 Zr at 2.65 Å and 5 Ca (1 at 3.11 and 4 at 3.49 Å)"}, "lowest_mixture_of_other_formulas": [{"formula": "ZrRh", "space_group": "Pnma", "share_of_atoms": 0.667, "formation_energy_eV_per_atom": -0.871, "structure_is_from": "the Materials Project"}, {"formula": "Ca", "share_of_atoms": 0.333}], "energy_above_that_mixture_meV_per_atom": 67}, "notes_on_the_results": {"notes": ["No lower state came from starting with parallel or opposed spins."]}, "run_times": {"relaxation_and_ground_state": ["The learned potential PET-MAD, first guess at the structure, which DFT may not use (6 atoms): 8 s on 4 vCPUs (AMD EPYC).", "r²SCAN single point, 17 runs: from 6 s (6 atoms, 216 k-points, light settings) to 29 s (12 atoms, 108 k-points, spin-polarised, light settings) on 4 vCPUs (AMD EPYC), summing to 3.6 min.", "r²SCAN relaxation (6 atoms, 256 k-points, 8 steps): 17 s on 4 vCPUs (AMD EPYC).", "r²SCAN single point with band energies (6 atoms, 294 k-points, bands at 157 k-points): 17 s on 4 vCPUs (AMD EPYC).", "Together these used 17 vCPU-minutes."]}}